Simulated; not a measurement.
{"material": "Zr₃In on diamond(111)", "family": "contacts to diamond", "design": {"semiconductor": "diamond", "face": "(111)", "contact": "Zr3In", "termination": null}, "name": "Zr₃In on diamond(111)", "semiconductor": "diamond", "semiconductor_face": "(111)", "contact": "Zr3In", "contact_structure": "relaxed from COD 1539279", "contact_space_group": "Pm-3m", "spin": "none, so any magnetic order is left out", "terminating_element": null, "segregated_element": null, "method": "Periodic cells of alternating semiconductor and contact, each with two interfaces and its own orientation of the contact, which takes the strain. The learned potential PET-MAD chose each cell's endings and arrangement. Our DFT code then relaxed all but the semiconductor's middle in r²SCAN (PAW, 480 eV). A barrier joins r²SCAN's Fermi level to the bulk's HSE06 band edges through the electrostatic potential in that middle, with spin–orbit coupling in the valence edge. It and the interface energy are means of the cell's two interfaces. The interface energy is against the bulk semiconductor and the strained contact, whose strain energy is the learned potential's, at the chemical potentials given, which are in the middle of any range that is left free, and against the pure element for any added atoms. That with no reservoir has each cell at the potentials that favour it least, of those that the two crystals allow. A relaxation has settled once its forces are under 0.12 eV/Å and the next step promises under 0.03 eV, or once they are under 0.35 eV/Å and two steps have gained under 0.03 eV.", "check_against_measurements": {"summary": "This method failed its comparison with measurements on such contacts. Against published hole barriers of 38 contacts on bare or terminated diamond, it was 0.62 eV off (root mean square), and 0.31 eV too high on average. The difference between two contacts or terminations was 0.66 eV off, which ties with the 0.67 eV of predicting none. Compounds and interface energies are unchecked. That comparison came before terminated faces were made to keep their order, and a rerun of most of those cases was no better. The calculated gap is 5.30 eV, against a measured 5.47 (as quoted by Baumann and Nemanich, Journal of Applied Physics 83, 2072, 1998). So these values are this method's, and aren't known to be a real contact's.", "properties": {}}, "notes": ["with one cell, the barrier is that of the arrangement found, and another search could give a different one", "every interface is clean and at 0 K; the search lets the outer 3 to 4 Å of each crystal mix, which for a reactive metal can take up most or all of the contact, as that may be only 11 Å thick", "the search is short and can miss the lowest arrangement, and the barriers have no image lowering or band bending", "the k-mesh is shifted to leave out the zone's centre, so states at a band's very edge aren't sampled; a negative barrier means that the Fermi level lies in the band, and its size is rough", "VASP supplied the band edges' small steps from the k-mesh to the true extrema, and the spin–orbit shift"], "electron_barrier_eV": 4.08, "hole_barrier_eV": 1.21, "hse06_band_gap_eV": 5.3, "interface_energy_J_per_m2": 1.0, "interface_energy_with_no_reservoir_J_per_m2": 1.34, "values_are": "means over the cells", "cells_without_a_result": 0, "barrier_standard_error_eV": 0.14, "barrier_standard_error_is": "from the 0.14 eV by which such a contact's cells usually scatter", "chemical_potentials_against_the_elements_eV": {"C": 0.0, "Zr": -0.2, "In": -0.61}, "cells": [{"contact_face": "(111)", "contact_strains_percent": [5.5, 5.5], "area_angstrom2": 38.4, "formula": "C128In4Zr20", "electron_barrier_eV": 4.08, "hole_barrier_eV": 1.21, "interface_energy_J_per_m2": 1.0, "k_mesh": [6, 6, 1], "largest_force_eV_per_angstrom": 0.149, "relaxation_settled": true, "thickest_mixed_layer_angstrom": 1.2, "contact_atoms": 24, "contact_atoms_over_3.6_angstrom_from_the_semiconductors": 10, "structure_from_the_learned_potential": {"lattice_angstrom": [[-1.259, 6.541, 0.0], [-5.035, -4.361, 0.0], [0.011, 0.002, 33.492]], "species": ["Zr", "Zr", "In", "Zr", "C", "Zr", "Zr", "Zr", "Zr", "C", "C", "C", "C", "C", "C", "C", "C", "C", "C", "C", "C", "C", "C", "C", "C", "C", "C", "C", "C", "C", "C", "C", "C", "C", "C", "C", "C", "C", "C", "C", "C", "C", "C", "C", "C", "C", "C", "C", "C", "C", "C", "C", "C", "C", "C", "C", "C", "C", "C", "C", "C", "C", "C", "C", "C", "C", "C", "C", "C", "C", "C", "C", "C", "C", "C", "C", "C", "C", "C", "C", "C", "C", "C", "C", "C", "C", "C", "C", "C", "C", "C", "C", "C", "C", "C", "C", "C", "C", "C", "C", "C", "C", "C", "C", "C", "C", "C", "C", "C", "C", "C", "C", "C", "C", "C", "C", "C", "C", "C", "C", "C", "C", "C", "C", "C", "C", "C", "C", "C", "C", "C", "C", "C", "C", "C", "Zr", "Zr", "Zr", "Zr", "C", "Zr", "In", "Zr", "Zr", "Zr", "Zr", "In", "Zr", "Zr", "Zr", "In", "Zr"], "cartesian_positions_angstrom": [[-3.136, 1.68, -12.995], [-0.756, 4.044, -12.994], [-2.522, -1.456, -12.996], [0.096, 0.803, -12.99], [-5.04, 1.449, -11.704], [-2.865, -3.348, -10.457], [-3.994, -0.211, -10.453], [-1.267, 2.175, -10.427], [-0.714, -0.806, -10.451], [-5.044, -1.444, -8.497], [-2.52, -1.463, -8.534], [-1.24, 5.077, -8.447], [-1.255, 0.724, -8.493], [-3.783, 0.746, -8.445], [-2.528, 2.896, -8.492], [-5.073, 2.9, -8.448], [-1.262, -0.729, -8.013], [-3.778, -0.734, -8.019], [-1.268, 3.638, -7.989], [-5.037, -2.9, -7.98], [-3.786, 3.624, -8.014], [-5.039, 1.462, -7.955], [-2.529, 1.444, -7.985], [-1.261, -0.73, -6.421], [-3.774, -0.724, -6.431], [-3.768, 3.634, -6.425], [-1.256, 3.624, -6.42], [-5.035, -2.898, -6.413], [-5.033, 1.455, -6.407], [-2.506, 1.457, -6.415], [-2.51, 4.358, -5.914], [-1.258, 6.543, -5.911], [-3.77, -2.177, -5.92], [-2.518, -0.0, -5.912], [-5.035, -0.001, -5.912], [-3.774, 2.178, -5.911], [-1.251, 2.181, -5.896], [0.002, -0.0, -4.361], [-2.513, 4.362, -4.366], [-3.77, -2.174, -4.366], [-5.034, -0.005, -4.37], [-1.257, 2.179, -4.356], [-3.776, 2.18, -4.368], [-2.514, 0.001, -4.363], [-5.033, -1.453, -3.846], [-1.255, 5.087, -3.853], [-3.777, 0.723, -3.852], [-5.031, 2.91, -3.852], [-1.254, 0.725, -3.848], [-2.518, 2.908, -3.852], [-2.509, -1.453, -3.85], [-5.036, -1.454, -2.313], [-1.259, 5.088, -2.313], [-3.777, 0.727, -2.313], [-5.036, 2.907, -2.313], [-1.259, 0.727, -2.313], [-2.518, 2.907, -2.313], [-2.518, -1.454, -2.313], [-3.777, -0.727, -1.799], [-5.036, 1.454, -1.799], [-2.518, 1.454, -1.799], [-3.777, 3.634, -1.799], [-5.036, -2.907, -1.799], [-1.259, 3.634, -1.799], [-1.259, -0.727, -1.799], [-3.777, -0.727, -0.257], [-5.036, 1.454, -0.257], [-2.518, 1.454, -0.257], [-3.777, 3.634, -0.257], [-5.036, -2.907, -0.257], [-1.259, 3.634, -0.257], [-1.259, -0.727, -0.257], [-2.518, 0.0, 0.257], [-3.777, 2.18, 0.257], [-1.259, 2.18, 0.257], [-2.518, 4.361, 0.257], [-3.777, -2.18, 0.257], [-5.036, 0.0, 0.257], [-1.259, 6.541, 0.257], [-2.518, 0.0, 1.799], [-3.777, 2.18, 1.799], [-1.259, 2.18, 1.799], [-2.518, 4.361, 1.799], [-3.777, -2.18, 1.799], [-5.036, 0.0, 1.799], [-1.259, 6.541, 1.799], [-1.259, 0.727, 2.313], [-2.518, 2.907, 2.313], [-5.036, -1.454, 2.313], [-1.259, 5.088, 2.313], [-2.518, -1.454, 2.313], [-3.777, 0.727, 2.313], [-5.036, 2.907, 2.313], [-1.261, 0.726, 3.853], [-2.52, 2.908, 3.853], [-5.037, -1.454, 3.855], [-1.262, 5.084, 3.848], [-2.523, -1.458, 3.85], [-3.779, 0.725, 3.848], [-5.042, 2.906, 3.848], [-3.783, 3.631, 4.361], [-5.036, -2.908, 4.363], [-1.262, 3.634, 4.367], [-5.039, 1.452, 4.354], [-2.522, 1.451, 4.365], [-3.776, -0.729, 4.366], [-1.264, -0.729, 4.358], [-2.521, 1.45, 5.907], [-3.781, 3.626, 5.91], [-5.036, 1.451, 5.892], [-1.262, 3.632, 5.911], [-1.261, -0.729, 5.909], [-5.03, -2.912, 5.909], [-3.783, -0.723, 5.915], [-2.52, -0.003, 6.42], [-3.787, 2.173, 6.415], [-1.258, 2.175, 6.405], [-2.525, 4.358, 6.419], [-5.037, 0.008, 6.414], [-6.29, 2.168, 6.408], [-3.774, -2.177, 6.419], [-3.775, 2.188, 7.978], [-2.516, 0.002, 8.009], [-1.257, 2.183, 7.949], [-1.26, 6.543, 7.974], [-5.033, 0.005, 7.979], [-2.518, 4.361, 8.008], [-3.778, -2.178, 8.01], [-3.768, 0.736, 8.486], [-2.517, 2.88, 8.436], [-1.235, 0.739, 8.434], [-5.043, 2.911, 8.487], [-5.058, -1.433, 8.442], [-2.517, -1.453, 8.527], [-1.256, 5.082, 8.485], [-4.322, -2.107, 10.443], [-2.304, 3.842, 10.442], [-5.032, 1.453, 10.421], [-2.174, 0.439, 10.441], [-1.254, 2.178, 11.685], [-6.4, 2.829, 12.99], [-3.773, 5.088, 12.98], [-5.538, -0.414, 12.982], [-3.163, 1.952, 12.984], [-4.39, -1.849, 15.511], [-2.498, 3.656, 15.513], [-5.032, 1.451, 15.488], [-1.917, 0.365, 15.512], [-1.901, 5.475, 17.97], [-3.789, -0.029, 17.97], [-1.253, 2.177, 17.997], [-4.37, 3.266, 17.972]]}, "structure_relaxed_in_r2scan": {"lattice_angstrom": [[-1.259, 6.541, 0.0], [-5.035, -4.361, 0.0], [0.015, -0.056, 33.462]], "species": ["Zr", "Zr", "In", "Zr", "C", "Zr", "Zr", "Zr", "Zr", "C", "C", "C", "C", "C", "C", "C", "C", "C", "C", "C", "C", "C", "C", "C", "C", "C", "C", "C", "C", "C", "C", "C", "C", "C", "C", "C", "C", "C", "C", "C", "C", "C", "C", "C", "C", "C", "C", "C", "C", "C", "C", "C", "C", "C", "C", "C", "C", "C", "C", "C", "C", "C", "C", "C", "C", "C", "C", "C", "C", "C", "C", "C", "C", "C", "C", "C", "C", "C", "C", "C", "C", "C", "C", "C", "C", "C", "C", "C", "C", "C", "C", "C", "C", "C", "C", "C", "C", "C", "C", "C", "C", "C", "C", "C", "C", "C", "C", "C", "C", "C", "C", "C", "C", "C", "C", "C", "C", "C", "C", "C", "C", "C", "C", "C", "C", "C", "C", "C", "C", "C", "C", "C", "C", "C", "C", "Zr", "Zr", "Zr", "Zr", "C", "Zr", "In", "Zr", "Zr", "Zr", "Zr", "In", "Zr", "Zr", "Zr", "In", "Zr"], "cartesian_positions_angstrom": [[-3.14, 1.7, -12.927], [-0.756, 4.046, -12.923], [-2.539, -1.451, -12.974], [0.082, 0.813, -12.919], [-5.04, 1.475, -11.642], [-2.893, -3.328, -10.43], [-3.982, -0.175, -10.451], [-1.262, 2.189, -10.403], [-0.721, -0.813, -10.446], [-5.033, -1.442, -8.488], [-2.521, -1.447, -8.531], [-1.235, 5.07, -8.444], [-1.252, 0.727, -8.487], [-3.778, 0.768, -8.44], [-2.534, 2.907, -8.489], [-5.07, 2.895, -8.435], [-1.257, -0.727, -8.005], [-3.776, -0.713, -8.006], [-1.264, 3.636, -7.997], [-5.035, -2.904, -7.99], [-3.788, 3.639, -8.005], [-5.042, 1.457, -7.961], [-2.522, 1.456, -7.995], [-1.264, -0.726, -6.424], [-3.779, -0.728, -6.425], [-3.778, 3.636, -6.424], [-1.264, 3.628, -6.418], [-5.044, -2.9, -6.416], [-5.04, 1.453, -6.406], [-2.512, 1.456, -6.418], [-2.52, 4.362, -5.922], [-1.263, 6.545, -5.916], [-3.78, -2.18, -5.922], [-2.521, 0.0, -5.922], [-5.039, -0.002, -5.914], [-3.779, 2.18, -5.918], [-1.263, 2.182, -5.908], [-0.006, 0.0, -4.368], [-2.52, 4.363, -4.37], [-3.776, -2.181, -4.37], [-5.037, -0.004, -4.365], [-1.262, 2.182, -4.364], [-3.777, 2.182, -4.37], [-2.518, -0.0, -4.369], [-5.036, -1.456, -3.854], [-1.261, 5.088, -3.857], [-3.777, 0.726, -3.858], [-5.038, 2.907, -3.858], [-1.261, 0.728, -3.854], [-2.521, 2.91, -3.855], [-2.519, -1.453, -3.857], [-5.036, -1.454, -2.313], [-1.259, 5.088, -2.313], [-3.777, 0.727, -2.313], [-5.036, 2.907, -2.313], [-1.259, 0.727, -2.313], [-2.518, 2.907, -2.313], [-2.518, -1.454, -2.313], [-3.777, -0.727, -1.799], [-5.036, 1.454, -1.799], [-2.518, 1.454, -1.799], [-3.777, 3.634, -1.799], [-5.036, -2.907, -1.799], [-1.259, 3.634, -1.799], [-1.259, -0.727, -1.799], [-3.777, -0.727, -0.257], [-5.036, 1.454, -0.257], [-2.518, 1.454, -0.257], [-3.777, 3.634, -0.257], [-5.036, -2.907, -0.257], [-1.259, 3.634, -0.257], [-1.259, -0.727, -0.257], [-2.518, 0.0, 0.257], [-3.777, 2.18, 0.257], [-1.259, 2.18, 0.257], [-2.518, 4.361, 0.257], [-3.777, -2.18, 0.257], [-5.036, 0.0, 0.257], [-1.259, 6.541, 0.257], [-2.518, 0.0, 1.799], [-3.777, 2.18, 1.799], [-1.259, 2.18, 1.799], [-2.518, 4.361, 1.799], [-3.777, -2.18, 1.799], [-5.036, 0.0, 1.799], [-1.259, 6.541, 1.799], [-1.259, 0.727, 2.313], [-2.518, 2.907, 2.313], [-5.036, -1.454, 2.313], [-1.259, 5.088, 2.313], [-2.518, -1.454, 2.313], [-3.777, 0.727, 2.313], [-5.036, 2.907, 2.313], [-1.26, 0.726, 3.858], [-2.516, 2.908, 3.857], [-5.034, -1.455, 3.857], [-1.259, 5.09, 3.854], [-2.517, -1.456, 3.857], [-3.779, 0.725, 3.855], [-5.034, 2.907, 3.855], [-3.775, 3.632, 4.369], [-5.032, -2.91, 4.366], [-1.257, 3.638, 4.366], [-5.036, 1.454, 4.366], [-2.521, 1.452, 4.366], [-3.775, -0.728, 4.368], [-1.26, -0.728, 4.369], [-2.518, 1.453, 5.915], [-3.774, 3.634, 5.922], [-5.033, 1.453, 5.91], [-1.253, 3.635, 5.914], [-1.26, -0.728, 5.921], [-5.035, -2.91, 5.913], [-3.776, -0.73, 5.921], [-2.52, -0.002, 6.422], [-3.782, 2.178, 6.416], [-1.258, 2.18, 6.406], [-2.514, 4.36, 6.423], [-5.03, 0.008, 6.418], [-6.289, 2.173, 6.414], [-3.775, -2.184, 6.424], [-3.774, 2.18, 7.993], [-2.506, -0.002, 8.004], [-1.256, 2.178, 7.96], [-1.257, 6.539, 7.988], [-5.031, -0.003, 7.996], [-2.518, 4.351, 8.004], [-3.779, -2.176, 8.005], [-3.761, 0.729, 8.487], [-2.518, 2.87, 8.438], [-1.223, 0.741, 8.433], [-5.042, 2.911, 8.486], [-5.062, -1.436, 8.443], [-2.515, -1.457, 8.53], [-1.26, 5.078, 8.487], [-4.315, -2.091, 10.445], [-2.314, 3.813, 10.449], [-5.034, 1.448, 10.402], [-2.143, 0.425, 10.428], [-1.255, 2.162, 11.64], [-6.378, 2.824, 12.917], [-3.757, 5.089, 12.972], [-5.539, -0.409, 12.922], [-3.155, 1.938, 12.925], [-4.374, -1.828, 15.518], [-2.486, 3.626, 15.523], [-5.023, 1.447, 15.443], [-1.875, 0.384, 15.514], [-1.906, 5.412, 17.943], [-3.794, -0.042, 17.937], [-1.258, 2.137, 18.018], [-4.405, 3.2, 17.946]]}}], "notes_on_the_results": {"notes": ["the search could add or remove atoms at the chemical potentials given, as if from a reservoir, and the interface energy includes what that gained; had the two crystals been their only source, with pure elements left over, the same cells would give 1.34 J/m², or less if those elements reacted in turn"]}, "run_times": ["structure search with the learned potential PET-MAD, 5 runs (152 to 264 atoms): 899 to 1,489 s each on 16 vCPUs (AMD EPYC, Intel Xeon).", "r²SCAN relaxation in our DFT code (152 atoms): 215 s on 16 vCPUs (AMD EPYC).", "r²SCAN single point in our DFT code (152 atoms): 343 s on 16 vCPUs (AMD EPYC)."]}